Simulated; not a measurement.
{"formula": "LaCoGe", "space_group": "P4/nmm", "property": "electric field gradients and quadrupole couplings", "method": {"name": "r²SCAN", "program": "dft", "known_error": "In our tests on 74 crystals, none a known magnet or with a U, 83 quadrupole couplings lay typically 10% from the measured ones, but small ones can be far off, and in four salts with nearly degenerate d orbitals Fe's Mössbauer splittings were mostly 1.6 to 3 times too large."}, "notes": ["The gradients are for atoms at rest. Vzz is the tensor's principal value of largest size. A coupling is the size of eQVzz/h, for the isotope's tabulated quadrupole moment Q (Stone, IAEA, INDC(NDS)-0833, 2021).", "The remaining notes are on the crystal's structure and ground state.", "r²SCAN puts the magnetic metals Cr, Fe and Co too low in energy beside many of their compounds, so one that has been made can seem unstable, most of all where that element is among its competing phases.", "r²SCAN can give a metal moments that are too large, or that the real one lacks, and can choose the wrong order."], "caution": "Some of these results are doubtful; see the notes after them.", "structure": {"origin_choice": 2, "cell": {"a": 4.319, "c": 6.807}, "sites": [["La", "2c", 0.25, 0.25, 0.3036], ["Co", "2a", 0.75, 0.25, 0], ["Ge", "2c", 0.25, 0.25, 0.8192]], "relaxed_in": "r²SCAN", "starting_structure": "a measured one from the Crystallography Open Database"}, "values": {"sites": {"La": {"Vzz_1e21_V_per_m2": 4.17, "asymmetry": 0.12, "isotope": "139La", "quadrupole_coupling_size_MHz": 20.8, "highest_NQR_line_MHz": 4.44}, "Co": {"Vzz_1e21_V_per_m2": -2.46, "asymmetry": 0.56, "Vzz_axis": "at 85° to its shortest bond (to Ge)", "isotope": "59Co", "quadrupole_coupling_size_MHz": 24.9, "highest_NQR_line_MHz": 5.17}, "Ge": {"Vzz_1e21_V_per_m2": 1.23, "asymmetry": 0.73, "isotope": "73Ge", "quadrupole_coupling_size_MHz": 5.82, "highest_NQR_line_MHz": 0.927}}}, "ground_state": {"method": "r²SCAN", "program": "dft", "energy_above_hull_meV_per_atom": 37, "magnetic_order": "antiferromagnetic"}, "notes_on_the_results": {"notes": ["By Löwdin's projections, Co's d orbitals hold 7.79 electrons, and dxy + dx²−y² − (dxz + dyz)/2 − dz² is −0.10, with z along the axis of Vzz. These counts move charge from anions to cations, so they compare only between sites with like neighbours, and to about 0.03 electron. A positive imbalance makes Vzz more positive, but uneven p orbitals, which aren't counted, often outweigh it.", "At La and Ge, a coarser mesh of k-points may change the gradient by up to a quarter, or by 0.04 × 10²¹ V/m² where it is small.", "The gradients are those of the magnetic state, whose order, uneven filling of the orbitals or slight distortion can give a site a gradient or an asymmetry that the structure's symmetry forbids. Where it makes a site's atoms differ, the largest is given. Vzz runs from +2.08 to +4.17 at La and from −0.90 to +1.23 at Ge. An NQR line leaves out the hyperfine field of that order, which would split it.", "The remaining notes are on the crystal's structure and ground state.", "In its magnetic order, a distortion shifts atoms by up to 0.05 Å, which is averaged out in the structure that is given."]}, "run_times": {"this_property": ["r²SCAN single point with electric field gradients, 2 runs (24 atoms, spin-polarised): 2.2 min (192 k-points) and 5.4 min (432 k-points) on 16 vCPUs (AMD EPYC).", "r²SCAN single point (24 atoms, 256 k-points, spin-polarised): 4.6 min on 16 vCPUs (AMD EPYC).", "Together these used 3.2 vCPU-hours."]}}